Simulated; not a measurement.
{"formula": "La2Au5Si3", "space_group": "Ibam", "property": "orbital make-up of the electronic states", "method": {"name": "r²SCAN, with Löwdin's projections of the states", "program": "our DFT code", "known_error": "In our tests on 61 crystals, our DFT code and VASP agreed within 0.05 eV on a centre and 1 point on a share nine times in ten, but another choice of orbitals often changes a share by 10 to 60% of itself, and typically moves a centre by 0.1 eV, or by 0.3 for an early metal's d and 0.7 for a metal's p."}, "notes": ["Our DFT code projects the states on free atoms' orbitals, made orthogonal by Löwdin's method, and our own script averages over energy, so counts and shares are approximate.", "A shell's centre is the mean energy of the middle 80% of its filled states, over all its element's atoms, and its marks are the means around their 10% and 90% points. Its count includes its share of the bonds, so a formally empty shell has one too.", "Energies are from the Fermi level, and states are counted down to −12 eV, or −17 for La 5d and Si 3p. A shell may have gaps between its marks, so its centre is a mean and needn't be a level. Weight in a distant band can pull a mark far out, and the centre too.", "Densities of states are of both spins, and are converged to about 5%, except beside narrow peaks and in dips. Those at the Fermi level are averaged over about 0.1 eV, so beside a steep edge they take in its tail.", "The rest of the states lies in shells that aren't named, such as most elements' outer s, or in no orbital, as between the atoms. Most metals' empty p shells aren't projected on, so their neighbours' counts and shares take in part of that weight.", "The d shell of La is wide enough to take in part of the neighbours' states, so its weight in the filled states and at the Fermi level can be too high.", "The f shell of La is empty in the free atom, so its count is mixed in from other states, and its weight in the filled states and at the Fermi level depends much on the projection.", "These states are calculated without spin–orbit coupling, which would split Au 5d."], "values": {"filled_shells": {"La 5d": {"electrons_per_atom": 2.2, "centre_eV": -2.67, "lower_mark_eV": -7.6, "upper_mark_eV": -0.3}, "La 4f": {"electrons_per_atom": 0.2, "centre_eV": -2.18, "lower_mark_eV": -6.1, "upper_mark_eV": -0.2}, "Au 5d": {"electrons_per_atom": 9.6, "centre_eV": -5.27, "lower_mark_eV": -6.6, "upper_mark_eV": -3.3}, "Si 3p": {"electrons_per_atom": 3.1, "centre_eV": -3.56, "lower_mark_eV": -6.9, "upper_mark_eV": -0.6}}, "states_at_the_fermi_level_per_eV_per_atom": 0.42, "mean_states_per_eV_per_atom_in_ranges_from_the_fermi_level": {"−1.5 to 0 eV": 0.5, "−0.3 to 0 eV": 0.47, "0 to 0.3 eV": 0.36, "0 to 1.5 eV": 0.33}, "shares_at_the_fermi_level_percent": {"La 5d": 35, "Si 3p": 29, "Au 5d": 14, "La 4f": 5, "the rest": 18}, "states_at_the_fermi_level_per_eV_per_atom_of_its_element": {"La 5d": 0.73, "La 4f": 0.097, "Au 5d": 0.11, "Si 3p": 0.41}}, "structure": {"cell": {"a": 10.16, "b": 12.805, "c": 6.247}, "sites": [["La", "8j", 0.2416, 0.3713, 0], ["Au", "4a", 0, 0, 0.25], ["Au", "8g", 0, 0.2309, 0.25], ["Au", "8j", 0.1263, 0.6145, 0], ["Si", "4b", 0.5, 0, 0.25], ["Si", "8j", 0.1352, 0.1204, 0]], "relaxed_in": "r²SCAN", "starting_structure": "a calculated one from the Alexandria database"}, "ground_state": {"method": "r²SCAN", "program": "our DFT code", "energy_above_hull_meV_per_atom": 4, "magnetic_order": "none"}, "notes_on_the_results": {"notes": ["Within 1.5 eV of the Fermi level the density of states, per eV and atom and averaged over about 0.1 eV, is highest (0.59) at −0.80 eV. It stays above half of that from −2.33 to +1.08 eV, which reaches beyond those 1.5 eV. Within 1.5 eV of the Fermi level it is lowest (0.29) at +1.20 eV."]}, "run_times": {"this_property": ["Our DFT code, r²SCAN single point with density of states (20 atoms, 7×7×7 k-mesh, 13×13×13 k-mesh for the density of states): 1.9 min on 16 vCPUs (AMD EPYC)."]}}